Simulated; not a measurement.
{"formula": "MgCu2Si2", "space_group": "I4/mmm", "property": "Bader charges", "method": {"name": "r²SCAN, with Bader's analysis of the density", "program": "our DFT code", "known_error": "In our tests on over 100 crystals, our DFT code's and VASP's mean charges of an element differed by 0.01 e in the median, and by about 0.3 e at most, in perchlorates, where our DFT code's match a calculation with all the electrons."}, "notes": ["A Bader charge is not an oxidation state: in a salt it's usually smaller, and in an alloy it also counts how the atoms share the space.", "Our own script averages the atoms' charges, and gives any maximum of the density on a bond between two like atoms of a non-metal or metalloid to those atoms.", "Electrons between the atoms, as in an electride, count as an atom's unless the density has a maximum there."], "structure": {"cell": {"a": 3.847, "c": 10.055}, "sites": [["Mg", "2a", 0, 0, 0], ["Cu", "4d", 0, 0.5, 0.25], ["Si", "4e", 0, 0, 0.3863]], "relaxed_in": "r²SCAN", "starting_structure": "a calculated one from the Alexandria database"}, "values": {"mean_charges_e": {"Mg": 1.66, "Cu": -0.28, "Si": -0.55}, "mean_basin_volumes_Å3": {"Mg": 6.3, "Cu": 14.4, "Si": 19.6}}, "ground_state": {"method": "r²SCAN", "program": "our DFT code", "energy_above_hull_meV_per_atom": 80, "magnetic_order": "none"}, "run_times": {"this_property": ["Our DFT code, r²SCAN single point with Bader charges (5 atoms, 1,200 k-points): 12 s on 4 vCPUs (AMD EPYC)."]}}